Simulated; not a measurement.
{"film": "amorphous In–Ga oxide (In:Ga = 3:1)", "defect": "one H in an oxygen vacancy", "series": "Single H atoms in oxygen vacancies in amorphous In–Ga oxide (In:Ga = 3:1), from site to site", "method": "Plane-wave PAW DFT in our DFT code, at the one k-point (¼, ¼, ¼) and at the film's own fixed lattice. r²SCAN found the structures, with the middle of a smooth cutoff at 330 eV in the searches and then at 540 eV. HSE06, DD-PBE0 and HISS are single points at those structures, at 510 eV. DD-PBE0 has 1/ε∞ = 0.255 of exact exchange, by the film's calculated ε∞, and HISS is a double range-separated hybrid. An even number of electrons was relaxed without spin, and then tested for a lower magnetic state in r²SCAN, but in the hybrids only at saddles with a narrow gap. \"HSE06, relaxed\" is no single point, but has each structure converged again in HSE06. At each charge DFT relaxed starting structures about the site, and for a full shell that stayed there a learned potential proposed more. The lowest form at the site was taken, which needn't be the lowest in the cell. Where hops were searched, it then settled, step by step, into any lower minimum that it reaches with its electrons kept, either over less than 0.2 eV or, if that minimum is no hop away, by a way no higher than its lowest hop. Values are for the settled form unless they say otherwise. Only forms with the H on metal were searched, and a hydroxyl beside trapped electrons may lie lower. Further electrons count as the defect's if a metal within 4.2 Å of the H has a good share of them, so their trap may be a new bond beside it. Some starts at −1 moved metals or an O by 1 to 3 Å to make room for one, and how fast such a form arises is unknown. The learned potential followed up only the first round of those starts, and only where that gave a new or lower form. A formation energy has the Fermi level at the conduction edge, counts O from ½O₂ and H from ½H₂ at rest, and has Kumagai and Oba's correction for a charge's images. A level (q/q′) is the Fermi level at which those charges tie. Levels are counted from the same method's conduction edge in the perfect cell, with its atoms at rest, so a negative one is in the gap and a positive one in the band. That edge is at Γ, from a 2×2×2 mesh. Electrons that spread over more than a quarter of the atoms are the band's, and give no value. Atoms' shares and charges, lengths and harmonic wavenumbers are r²SCAN's. A free energy adds the ideal gas and three modes for each atom that comes or goes, and no other change in the film's vibrations or edges. To see whether the glass itself had relaxed, each full shell's form was undone, with any missing O put back in the best of up to 25 holes. A form one hop away wasn't, and may include such a gain. It's the end of one of the lowest few hops, and others may end lower. In, Ga and Zn count as bonded to O within 2.65, 2.35 and 2.5 Å, and to H within 2.45, 2.2 and 2.25. A bond to O is broken or made if it passes that by 0.15 Å on both sides. Coordinates are in Å from the O, the vacant site, the H or the middle of two H.", "film's_making": "The film is modelled by 8 cubic, periodic and stoichiometric cells of 180 atoms, with no surface and no hydrogen of their own. A learned potential cooled each from a melt, at 10 K/ps from 1,900 to 700 K, at no pressure. r²SCAN relaxed the cells to zero pressure, though a cube keeps a shear stress of about 1 GPa, and aged them: it put a vacancy (neutral, and +2) or a proton at each O, or a hydride beside each metal atom, relaxed, undid that and relaxed again, and kept any form that was over 0.04 eV lower with no O–O or metal–metal bond. A wider search can still find lower ones. A sputtered or ALD film isn't made so, and its structure may differ.", "known_errors": "At 34 sites r²SCAN's search was repeated with twice the effort and another seed. Of their 60 forms, 49 kept their energy within 0.05 eV. Seven came out lower, by up to 0.4 eV (about 30% of r²SCAN's gap), and four higher, by up to 0.75. Forms in five compositions were relaxed again in cells eight times as large, in r²SCAN at the lower cutoff and with no new search. Some bare vacancies then gave their electrons to the band, and fell by 0.4 to 1.5 eV (30% of r²SCAN's gap or more), so the small cell can hold forms that a film wouldn't. They were all three neutral ones whose filled level lay within 0.3 eV of the conduction edge, three of 13 from there to 0.7, and seven of nine at +1 within 0.6, but none of 13 deeper forms. With electrons kept at the defect, 39 levels moved by 0.05 eV (root mean square; 4% of that gap), and 81 formation energies by 0.06, but 20 others, in which more than five atoms move over 0.5 Å, by 0.18 (15%). At the same structures, 16 r²SCAN levels differed in VASP by 0.04 eV, and 40 formation energies by 0.07 (root mean squares; 3 and 5% of the gap). From each method's conduction edge, 29 levels lay on average 0.57 eV higher in r²SCAN than in the RPA with G₀W₀'s edge, and 0.40 higher in HSE06 (19 and 14% of G₀W₀'s gap). DD-PBE0's and HISS's differed from the RPA's by 2 and 5% of it (root mean squares), though their gaps are 17% wider. Those tests were made before starts that rearrange the film were added at −1. With about twice the starts, that form's energy then stayed within 0.05 eV at 11 of 16 sites, fell at two, by up to 0.7 eV (about half of r²SCAN's gap), and rose at three, by up to 0.5. In cells eight times as large, 20 forms with two electrons trapped beside one H were relaxed again too. Five of the nine whose filled level lay over r²SCAN's conduction edge or within 0.3 eV of it gave them to the band, but none of 11 deeper ones. With their electrons kept, their levels moved by 0.05 eV (root mean square; 3% of r²SCAN's gap). ", "lab_check": "We found no measured thermodynamic level or formation energy of this defect in an amorphous film, so those and their trends with composition are unchecked. In crystalline ZnO, r²SCAN makes H on an O site a shallow donor, as is observed. Five of hydrogen's harmonic wavenumbers in crystalline ZnO and In₂O₃ were 5.3% from measured ones in r²SCAN (root mean square, with the stretches' anharmonicity taken out), which just misses our bar of 5%. This defect's two were 8% low and 5% high. HSE06's gap of amorphous InGaZnO₄ is 21% under measured ones, and DD-PBE0's and HISS's are 8 to 9% over.", "cell": {"atoms": "In54 Ga18 O108", "side_Å": 13.25, "film's_density_g/cm³": 6.51}, "site": "cell 8, site 176 (In4), an O that was chosen at random, apart from its cell's others", "that_O_in_the_perfect_film": {"its_metals_(and_how_many_O_each_has)": "In at 2.13 Å (6 O), In at 2.21 Å (6 O), In at 2.31 Å (6 O), In at 2.64 Å (7 O)", "Bader_charge_e": -1.32, "electron's_potential_energy_over_the_mean_at_O_eV": 0.54, "atoms_within_3.5_Å_xyz": "O 0.00 0.00 0.00; In -0.98 -1.72 0.78; In 1.04 -0.36 -1.91; In 1.55 1.51 0.80; In -1.72 1.10 1.68; Ga -1.00 2.18 -1.46; O 0.43 2.82 -0.46; O 2.81 0.46 -0.55; O -2.35 1.70 -0.20; O -0.36 1.05 -2.77; O -0.96 -0.72 2.74; O 0.27 1.67 2.47; O 2.37 -0.23 1.89; O 2.13 -1.94 -1.09; O -2.92 -0.93 0.81; O -1.00 -3.07 -1.00; Ga 3.23 -1.23 0.35"}, "cell's_gap_eV": {"r²SCAN": 1.32, "HSE06": 2.29, "DD-PBE0": 3.03, "HISS": 3.22, "HSE06, relaxed": 2.32}, "calculated_static_permittivity_in_the_correction": 15.0, "charges": [{"charge": "+1", "starting_structures": "28", "hydrogen_is": "H on metal", "hydrogen": [{"nearest_O_Å": 2.779, "its_metals": "In at 1.94 Å (5 O), In at 2.21 Å (5 O)", "Bader_charge_e": -0.5}], "from_the_chosen_site_Å": 0.44, "film's_change": {"furthest_move": "O by 0.30 Å", "bonds_broken": "1 Ga–O"}, "atoms_within_3.5_Å_xyz": "H 0.00 0.00 0.00; In -1.07 -1.34 0.92; In 1.13 0.04 -1.91; O 2.12 -1.51 -0.96; O 2.72 0.92 -0.45; In 1.72 2.14 1.00; O -2.80 -0.24 0.89; O -0.34 1.43 -2.58; In -1.84 1.55 1.83; O -1.05 -2.69 -0.88; O -0.98 -0.27 2.85; O 2.35 0.27 1.97; O -2.22 2.23 -0.10; Ga -0.95 2.71 -1.39; O 0.29 -2.96 1.28; O 0.52 3.21 -0.35; O 0.23 2.11 2.49; Ga 3.21 -0.79 0.47", "H's_wavenumbers_cm⁻¹": [1142, 722, 624], "formation_energy_eV": {"r²SCAN": 2.59, "HSE06": 2.52, "DD-PBE0": 2.85, "HISS": 3.1, "HSE06, relaxed": 2.55}, "of_which_the_images'_correction_in_r²SCAN_eV": 0.08, "to_add_for_a_free_energy_eV": {"for its H, against 0.05 bar of H₂": {"100 °C": 0.27, "250 °C": 0.39}, "note": "Those two gases can't be in equilibrium together. In H₂, water sets a far lower potential for O, which wasn't calculated."}}, {"charge": "0", "starting_structures": "6, of which 5 gave electrons to the conduction band", "hydrogen_is": "H on metal", "hydrogen": [{"nearest_O_Å": 2.78, "its_metals": "In at 1.99 Å (5 O), In at 2.01 Å (5 O)", "Bader_charge_e": -0.49}], "trapped_electrons": {"of_the_highest_filled_level": "In with 4 O has 27% (and gains 0.49 e), In with 5 O has 5% (and gains 0.14 e)", "closest_of_those_metals": "In–In at 3.25 Å, against 3.44 in the perfect film"}, "from_the_chosen_site_Å": 0.63, "film's_change": {"furthest_move": "O by 2.76 Å", "move_over_0.5_Å": "7 O, 1 In and 1 Ga", "bonds_broken": "4 In–O and 5 Ga–O", "bonds_made": "3 In–O and 2 Ga–O"}, "trapped_electrons'_Kohn–Sham_level_eV": {"r²SCAN": -0.2, "HSE06": -0.69, "DD-PBE0": -1.38, "HISS": -1.29, "HSE06, relaxed": -0.68}, "formation_energy_eV": {"r²SCAN": 5.91, "HSE06": 5.74, "DD-PBE0": 5.76, "HISS": 6.08, "HSE06, relaxed": 5.71}}, {"charge": "−1", "starting_structures": "110, of which 96 gave electrons to the conduction band", "hydrogen_is": "H on metal", "hydrogen": [{"nearest_O_Å": 2.641, "its_metals": "In at 1.82 Å (5 O), In at 2.37 Å (5 O)", "Bader_charge_e": -0.46}], "trapped_electrons": {"of_the_highest_filled_level": "In with 4 O has 22% (and gains 0.69 e), Ga with 4 O has 15% (and gains 0.47 e)", "closest_of_those_metals": "In–Ga at 2.88 Å, against 3.29 in the perfect film"}, "from_the_chosen_site_Å": 0.66, "film's_change": {"furthest_move": "O by 3.82 Å", "move_over_0.5_Å": "10 O, 1 In and 1 Ga", "bonds_broken": "7 In–O and 3 Ga–O", "bonds_made": "6 In–O and 1 Ga–O"}, "atoms_within_3.5_Å_xyz": "H 0.00 0.00 0.00; In -0.84 -1.55 0.43; In -1.51 1.31 1.28; O -0.78 -0.44 2.48; O -1.94 1.80 -0.69; In 1.93 1.95 0.28; O 0.52 1.96 1.88; O 2.04 -1.48 -1.44; O 2.60 0.16 1.27; O -2.80 -0.82 0.27; Ga -0.63 1.90 -2.16; In 1.21 0.06 2.81; In 1.37 -0.07 -2.84; O 0.73 2.95 -1.08; O -0.85 -2.83 -1.45; O 0.50 -3.18 0.70; O 3.09 0.86 -1.23", "H's_wavenumbers_cm⁻¹": [1448, 727, 641], "trapped_electrons'_Kohn–Sham_level_eV": {"r²SCAN": -0.28, "HSE06": -0.84, "DD-PBE0": -1.53, "HISS": -1.39, "HSE06, relaxed": -1.24}, "formation_energy_eV": {"r²SCAN": 5.73, "HSE06": 5.38, "DD-PBE0": 5.07, "HISS": 5.42, "HSE06, relaxed": 5.32}, "of_which_the_images'_correction_in_r²SCAN_eV": 0.07, "to_add_for_a_free_energy_eV": {"note": "Those two gases can't be in equilibrium together. In H₂, water sets a far lower potential for O, which wasn't calculated."}}], "level_(+1/−1)_from_the_conduction_edge_eV": {"r²SCAN": 1.57, "HSE06": 1.43, "DD-PBE0": 1.11, "HISS": 1.16, "HSE06, relaxed": 1.39}, "stable_charge_at_the_conduction_edge,_before_any_hop": {"r²SCAN": "+1", "HSE06": "+1", "DD-PBE0": "+1", "HISS": "+1", "HSE06, relaxed": "+1"}, "those_methods_agree_on_it": true, "formation_energy_of_this_site's_vacancy_with_no_H,_before_any_settling_elsewhere,_by_charge_eV": {"+2": {"r²SCAN": 2.22, "HSE06": 2.24, "DD-PBE0": 2.9, "HISS": 3.22, "HSE06, relaxed": 2.3}, "0": {"r²SCAN": 3.72, "HSE06": 3.45, "DD-PBE0": 3.49, "HISS": 3.93, "HSE06, relaxed": 3.43}}, "energy_of_filling_it_from_H₂,_for_each_H,_with_electrons_at_the_conduction_edge_eV": {"from charge 0 to +1": {"r²SCAN": -1.13, "HSE06": -0.94, "DD-PBE0": -0.65, "HISS": -0.83, "HSE06, relaxed": -0.89}, "from charge +2 to +1": {"r²SCAN": 0.37, "HSE06": 0.28, "DD-PBE0": -0.05, "HISS": -0.12, "HSE06, relaxed": 0.25}}, "notes": ["At charge 0, in r²SCAN, the highest filled level lies over the conduction edge or within 0.6 eV of it, so in a larger cell the band may take its electrons.", "At charge −1, in r²SCAN, the highest filled level lies over the conduction edge or within 0.3 eV of it, so in a larger cell the band may take its electrons.", "At charge −1, the film doesn't go back once the defect is undone, but in r²SCAN stays 1.07 eV over where it began."], "note_on_the_runs": "A run of rough relaxations has up to four, with the time of all and the steps of the longest.", "run_times": ["rough r²SCAN relaxations of a search, in our DFT code, 14 runs (180 atoms): 40 to 344 s each on 8 vCPUs (AMD EPYC).", "relaxations with a learned potential, and not DFT (180 atoms): 5 s on one shared H100.", "rough r²SCAN relaxations of a search, in our DFT code, 46 runs (180 atoms): 159 to 4,926 s each on 4 vCPUs (AMD EPYC, AMD EPYC 9755, Intel Xeon).", "r²SCAN relaxation and single point, in our DFT code, 5 runs (180 atoms): 222 to 894 s each on 8 vCPUs (AMD EPYC, AMD EPYC 9755, Intel Xeon).", "single points in HSE06, DD-PBE0, HISS, with the search for lower states, in our DFT code, 4 runs (180 atoms): 42 to 173 s each on one H100.", "HSE06 relaxation and single point, in our DFT code, 4 runs (180 atoms): 24 to 93 s each on one H100.", "r²SCAN force constants by finite differences, in our DFT code, 3 runs (180 atoms): 237 to 584 s each on 8 vCPUs (AMD EPYC, AMD EPYC 9755, Intel Xeon).", "the molecule O₂ in each method, in our DFT code (2 atoms): 43 s on one H200.", "the molecule H₂ in each method, in our DFT code (2 atoms): 44 s on one H200.", "single points in r²SCAN, HSE06, DD-PBE0, HISS, with the search for lower states, in our DFT code (180 atoms): 147 s on one H100.", "single points in HSE06, with the search for lower states, in our DFT code (180 atoms): 44 s on one H100."]}